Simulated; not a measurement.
{"formula": "LiRuO4", "space_group": "Cmcm", "property": "band gap", "method": {"name": "HSE06, without phonons or spin–orbit coupling", "program": "dft", "known_error": "In our one test on a magnet of a 4d or 5d metal HSE06's gap was about 2 eV wider than the measured one, and in 44 magnetic insulators of 3d metals it missed by 0.7 eV on average."}, "notes": ["The least direct gap is taken within one spin.", "HSE06's band edges were sought on its k-mesh, at points where the ground state's bands lie at or near their edges, and where its own levels pointed to a narrower gap. So a place that symmetry doesn't fix is usually taken from those bands, and is only rough.", "An atomic sphere holds only a third to three quarters of a 4d or 5d ion's spin.", "Coordinates of k are in the reciprocal axes of the conventional cell.", "The remaining notes are on the crystal's structure and ground state.", "Without a U, r²SCAN can turn an insulating oxide or halide with moments into a metal.", "r²SCAN can give a metal moments that are too large, or that the real one lacks, and can choose the wrong order."], "caution": "Some of these results are doubtful; see the notes after them.", "structure": {"cell": {"a": 5.68, "b": 8.475, "c": 6.34}, "sites": [["Li", "4a", 0, 0, 0], ["Ru", "4c", 0, 0.3577, 0.25], ["O", "8f", 0, 0.2436, 0.0275], ["O", "8g", 0.2481, 0.4777, 0.25]], "relaxed_in": "r²SCAN", "starting_structure": "a calculated one from the Alexandria database"}, "values": {"band_gap_eV": 1.19, "gap_type": "indirect", "valence_top_at": "near k = (0.17, 0.17, 0)", "conduction_bottom_at": "near k = (0, 0.67, 0)", "least_direct_gap_eV": 1.28, "least_direct_gap_at": "near k = (0, 0.33, 0)", "sizes_of_the_largest_moments_within_atomic_spheres_μB": {"Ru": 0.39, "O": 0.11}}, "ground_state": {"method": "r²SCAN", "program": "dft", "energy_above_hull_meV_per_atom": 73, "band_gap_eV": 0.0, "magnetic_order": "ferromagnetic"}, "notes_on_the_results": {"notes": ["Both edges belong to the majority spin.", "HSE06's state is the lower of two that were found with the d or f orbitals filled differently, by 3 meV per atom.", "HSE06 can hold up moments and open a false gap in a compound of a 4d or 5d metal that is really a metal, as many ruthenates and molybdates are.", "The structure was relaxed as a metal's, since r²SCAN leaves it no gap.", "The remaining notes are on the crystal's structure and ground state.", "Learned potentials relaxed some other structures of this formula and put them higher, and DFT didn't calculate them, so one may still be lower.", "The ground state leaves out spin–orbit coupling, which is strong on Ru, and can change or remove the moments, and with them the order and any gap."]}, "run_times": {"this_property": ["HSE06 single point with band energies, 3 runs (12 atoms, 180 k-points, spin-polarised): from 81 s to 3.3 min (both of those: bands at 15 k-points) on 16 vCPUs (Intel Xeon), summing to 7.6 min.", "PBEsol+U single point, 4 runs (12 atoms, 3×3×3 k-mesh, spin-polarised): 8 to 10 s each on 4 vCPUs (Intel Xeon), summing to 36 s.", "PBEsol+U search for the lowest filling of the orbitals (12 atoms, 3×3×3 k-mesh, spin-polarised, light settings): 1.9 min on 4 vCPUs (Intel Xeon).", "Together these used 2.2 vCPU-hours."]}}